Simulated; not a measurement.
{"formula": "Bi2PdIrO8", "space_group": "P2/m", "property": "plasma frequency and Fermi velocity", "method": {"name": "r²SCAN", "program": "The DFT code and BoltzTraP2 26.3.1", "known_error": "In our tests on 28 metals, its plasma frequencies missed the measured ones by 13% in the median and were mostly too high, most of all in the magnets Fe and FeSn, at 1.7 and 2.6 times the measured."}, "notes": ["BoltzTraP2 interpolated the bands from 530 irreducible k-points. The sums over the Fermi surface are at 300 K, without spin–orbit coupling. The plasma frequency is Drude's, unscreened. All electrons are taken to have one mean free path λ, which isn't calculated. Correlations that make electrons heavier are left out.", "These are the figures of the magnetic order that is given, and can change much with that order.", "The remaining notes are on the crystal's structure and ground state.", "Without a U, r²SCAN can turn an insulating oxide or halide with moments into a metal.", "The magnetic orders were compared without spin–orbit coupling, which is strong on Ir, and can change which is lowest.", "r²SCAN can give a metal moments that are too large, or that the real one lacks, and can choose the wrong order."], "structure": {"cell": {"a": 4.852, "b": 6.651, "c": 4.885, "beta": 90.67}, "sites": [["Bi", "2i", 0, 0.2473, 0], ["Pd", "1g", 0.5, 0, 0.5], ["Ir", "1h", 0.5, 0.5, 0.5], ["O", "2m", 0.2145, 0, 0.201], ["O", "2n", 0.2343, 0.5, 0.2135], ["O", "4o", 0.3179, 0.2575, 0.6647]], "relaxed_in": "r²SCAN", "starting_structure": "a calculated one from the Alexandria database"}, "values": {"plasma_frequency_eV": 2.43, "rms_fermi_velocity_1e5_m_per_s": 3.47, "resistivity_times_mean_free_path_1e-16_ohm_m2": 31.3, "lowest_plasma_frequency_eV": 1.58, "highest_plasma_frequency_eV": 3.53, "resistivity_times_mean_free_path_along_best_axis_1e-16_ohm_m2": 15.5, "resistivity_times_mean_free_path_along_worst_axis_1e-16_ohm_m2": 68.1}, "ground_state": {"method": "r²SCAN", "program": "dft", "energy_above_hull_meV_per_atom": 118, "magnetic_order": "antiferromagnetic"}, "notes_on_the_results": {"notes": ["The plasma frequency is 3.53 eV along [101], 1.66 along [10−1] and 1.58 along b, with a root mean square of 2.43. On their own k-mesh, these sums have 0.25 states per eV and atom at the Fermi level.", "The resistivity times λ is 15.5 × 10⁻¹⁶ Ω m² along [101], 58.9 along [10−1] and 68.1 along b, with a harmonic mean of 31.3."]}, "run_times": {"this_property": ["r²SCAN single point with band energies, 6 runs (24 atoms, 288 k-points, spin-polarised): from 75 s (bands at 75 k-points) to 3.0 min (bands at 320 k-points) on 16 vCPUs (Intel Xeon), summing to 13 min.", "BoltzTraP2, band interpolation and Boltzmann transport, 3 runs (24 atoms, 14 bands): from 3 s (75 irreducible k-points) to 5 s (530 irreducible k-points) on 4 vCPUs (AMD EPYC), summing to 11 s.", "Together these used 3.5 vCPU-hours."]}}